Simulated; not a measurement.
{"formula": "LuY3S4", "space_group": "C2/m", "property": "band gap", "method": {"name": "HSE06, without phonons or spin–orbit coupling", "program": "dft", "known_error": "In our tests HSE06 closed several narrow gaps, of up to 0.3 eV, and an optical one of 0.75 eV. A zero can also be false where the real crystal has a lower symmetry."}, "notes": ["The calculation keeps the crystal's symmetry, so it could miss a gap that needs orbitals or charges to order, or atoms to pair."], "structure": {"cell": {"a": 12.872, "b": 3.875, "c": 6.722, "beta": 100}, "sites": [["Lu", "2a", 0, 0, 0], ["Y", "2d", 0, 0.5, 0.5], ["Y", "4i", 0.2472, 0, 0.7459], ["S", "4i", 0.1232, 0, 0.367], ["S", "4i", 0.3783, 0, 0.1189]], "relaxed_in": "r²SCAN", "starting_structure": "a guess, made by putting other elements into another crystal's structure, and relaxing or resizing it with learned potentials"}, "values": {"band_gap_eV": 0.0}, "ground_state": {"method": "r²SCAN", "program": "dft", "energy_above_hull_meV_per_atom": 2, "band_gap_eV": 0.0, "magnetic_order": "none"}, "run_times": {"this_property": ["HSE06 single point with band energies (8 atoms, 96 k-points, bands at 11 k-points): 38 s on 16 vCPUs (Intel Xeon)."]}}